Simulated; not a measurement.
{"formula": "Ba3ScIr2O9", "space_group": "P-3m1", "property": "magnetic ground state among collinear orders", "method": {"name": "r²SCAN", "program": "dft", "known_error": "On oxides and halides that come out as metals without a U in our tests, it told rightly whether a magnet has a net moment or is an antiferromagnet in 25 of 44, and gave moments to 32 of 38 that have no magnetic order. Its competing phases and elements may have used any of our builds. Put on one zero, their energies agreed within 0.13 meV per atom in nine of ten, but about one magnetic run in fifty ended in another state."}, "notes": ["The moments are spins alone, and a site's is that within a sphere whose radius is about 0.4 of its atom's shortest bond. That holds only a third to three quarters of a 4d or 5d ion's spin.", "A label such as O1 counts that element's sites, in the structure's order.", "The values with spin–orbit coupling rest on a further run, with no atom moved and the spins started along c. All the others leave it out.", "Without a U, r²SCAN can turn an insulating oxide or halide with moments into a metal.", "The magnetic orders were compared without spin–orbit coupling, which is strong on Ir, and can change which is lowest.", "r²SCAN can give a metal moments that are too large, or that the real one lacks, and can choose the wrong order."], "caution": "Some of these results are doubtful; see the notes after them.", "values": {"magnetic_order": "ferromagnetic", "kind_of_order_is_decided_in_this_method": true, "net_moment_μB_per_formula_unit": 3.0, "magnetisation_T": 0.17, "site_moments_μB": {"Ir": 0.65, "O1": 0.2, "O2": 0.08}, "spin_polarisation_at_fermi_level_percent": -100, "whole_band_gap_of_the_insulating_spin_eV": 1.72, "with_spin_orbit": {"sizes_of_spin_moments_μB": {"Ir": 0.55, "O": {"from": 0.07, "to": 0.17}}, "net_spin_moment_μB_per_formula_unit": 2.57}, "without_it_on_the_same_k_points": {"sizes_of_spin_moments_μB": {"Ir": 0.65, "O": {"from": 0.08, "to": 0.2}}, "net_spin_moment_μB_per_formula_unit": 3.0}, "list_of_orders": [{"order": "parallel spins", "energy_meV_per_magnetic_atom": 0}, {"order": "spins opposed in none of the Ir–Ir pairs at 4.04 Å and all at 5.76 Å", "energy_meV_per_magnetic_atom": 15.1}, {"order": "spins opposed in 1/6 of the Ir–Ir pairs at 4.04 Å and 1/3 at 5.76 Å", "energy_meV_per_magnetic_atom": 26}, {"order": "spins opposed in 1/3 of the Ir–Ir pairs at 4.04 Å and 1/3 at 5.76 Å", "energy_meV_per_magnetic_atom": 49}, {"order": "spins opposed in all of the Ir–Ir pairs at 4.04 Å and none at 5.76 Å (0.3 μB on Ir)", "energy_meV_per_magnetic_atom": 166}]}, "structure": {"cell": {"a": 5.736, "c": 7.021}, "sites": [["Ba", "1a", 0, 0, 0], ["Ba", "2d", "1/3", "2/3", 0.3333], ["Sc", "1b", 0, 0, 0.5], ["Ir", "2d", "1/3", "2/3", 0.8358], ["O", "3e", 0.5, 0, 0], ["O", "6i", 0.1721, 0.8279, 0.6727]], "relaxed_in": "r²SCAN", "starting_structure": "a calculated one from the Alexandria database"}, "ground_state": {"method": "r²SCAN", "program": "dft", "energy_above_hull_meV_per_atom": 19}, "notes_on_the_results": {"notes": ["By their coarse meshes of k-points, the list's energies can be several meV off.", "The polarisation is averaged over about 0.1 eV, and is negative since it favours the minority spin.", "The pairs that O bridges at over 140° are Ir–O–Ir at 4.04 Å (180°).", "This is the lowest state found from ten collinear starts. The list's distances and energies, per Ir, are from rougher runs with fewer k-points, on the structure relaxed from parallel spins. With the two compared states relaxed and with the full k-points, the best other state lies 8.1 meV per Ir higher. The list leaves out further states, from +53 up.", "The Ir ions lie on a symmetry axis and, by a rough count from the net moment, may have their d level partly filled, and no run started from a Jahn–Teller distortion that alternates from ion to ion. So r²SCAN could have missed a gap that needs such a distortion, or an order of the orbitals or charges.", "It is a half-metal, with its gap in the majority spin.", "Spin–orbit coupling takes the ground state's density of states at the Fermi level from 0.22 to 0.29 per eV per atom."]}}